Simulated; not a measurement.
{"formula": "CaZn2GaAl", "space_group": "Imm2", "property": "Bader charges", "method": {"name": "r²SCAN, with Bader's analysis of the density", "program": "our DFT code", "known_error": "In our tests on over 100 crystals, our DFT code's and VASP's mean charges of an element differed by 0.01 e in the median, and by about 0.3 e at most, in perchlorates, where our DFT code's match a calculation with all the electrons."}, "notes": ["Sites are numbered by element in the order of the structure's list, and are given only where an element's atoms differ by 0.05 e or more.", "A Bader charge is not an oxidation state: in a salt it's usually smaller, and in an alloy it also counts how the atoms share the space.", "Our own script averages the atoms' charges, and gives any maximum of the density on a bond between two like atoms of a non-metal or metalloid to those atoms.", "Electrons between the atoms, as in an electride, count as an atom's unless the density has a maximum there."], "values": {"mean_charges_e": {"Ca": 1.38, "Zn": -0.59, "Ga": -1.22, "Al": 1.01}, "charges_of_unlike_sites_e": {"Zn1": -0.91, "Zn2": -0.26}, "mean_basin_volumes_Å3": {"Ca": 14.3, "Zn": 20.4, "Ga": 25.6, "Al": 13.4}}, "structure": {"cell": {"a": 4.106, "b": 4.123, "c": 11.138}, "sites": [["Ca", "2a", 0, 0, 0], ["Zn", "2a", 0, 0, 0.3879], ["Zn", "2b", 0, 0.5, 0.7496], ["Ga", "2a", 0, 0, 0.6097], ["Al", "2b", 0, 0.5, 0.2505]], "relaxed_in": "r²SCAN", "starting_structure": "a calculated one from the Alexandria database"}, "ground_state": {"method": "r²SCAN", "program": "our DFT code", "energy_above_hull_meV_per_atom": 5, "magnetic_order": "none"}, "run_times": {"this_property": ["Our DFT code, r²SCAN single point with Bader charges (5 atoms, 864 k-points): 25 s on 4 vCPUs (AMD EPYC)."]}}